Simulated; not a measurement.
{"formula": "Mg2ZnAl", "space_group": "Pmmm", "property": "orbital make-up of the electronic states", "method": {"name": "r²SCAN, with Löwdin's projections of the states", "program": "our DFT code", "known_error": "In our tests on 61 crystals, our DFT code and VASP agreed within 0.05 eV on a centre and 1 point on a share nine times in ten, but another choice of orbitals often changes a share by 10 to 60% of itself, and typically moves a centre by 0.1 eV, or by 0.3 for an early metal's d and 0.7 for a metal's p."}, "notes": ["Our DFT code projects the states on free atoms' orbitals, made orthogonal by Löwdin's method, and our own script averages over energy, so counts and shares are approximate.", "A shell's centre is the mean energy of the middle 80% of its filled states, over all its element's atoms, and its marks are the means around their 10% and 90% points. Its count includes its share of the bonds, so a formally empty shell has one too.", "In our tests against measurement (in arXiv:1505.05245 and arXiv:2007.11150), r²SCAN put the d states of Zn and Cd 1.6 to 3.2 eV too high.", "Energies are from the Fermi level, and states are counted down to −17 eV. A shell may have gaps between its marks, so its centre is a mean and needn't be a level. Weight in a distant band can pull a mark far out, and the centre too.", "Densities of states are of both spins, and are converged to about 5%, except beside narrow peaks and in dips. Those at the Fermi level are averaged over about 0.1 eV, so beside a steep edge they take in its tail."], "caution": "Some of these results are doubtful; see the notes after them.", "structure": {"cell": {"a": 2.983, "b": 4.128, "c": 5.91}, "sites": [["Mg", "2q", 0, 0, 0.246], ["Zn", "1f", 0.5, 0.5, 0], ["Al", "1h", 0.5, 0.5, 0.5]], "relaxed_in": "r²SCAN", "starting_structure": "a calculated one from the Alexandria database"}, "values": {"filled_shells": {"Zn 3d": {"electrons_per_atom": 10.0, "centre_eV": -7.56, "lower_mark_eV": -7.7, "upper_mark_eV": -7.4}, "Al 3p": {"electrons_per_atom": 3.2, "centre_eV": -3.08, "lower_mark_eV": -6.6, "upper_mark_eV": -0.7}}, "states_at_the_fermi_level_per_eV_per_atom": 0.33, "mean_states_per_eV_per_atom_in_ranges_from_the_fermi_level": {"−1.5 to 0 eV": 0.34, "−0.3 to 0 eV": 0.33, "0 to 0.3 eV": 0.33, "0 to 1.5 eV": 0.35}, "shares_at_the_fermi_level_percent": {"Al 3p": 32, "Zn 3d": 1, "the rest": 68}, "states_at_the_fermi_level_per_eV_per_atom_of_its_element": {"Zn 3d": 0.007, "Al 3p": 0.42}}, "ground_state": {"method": "r²SCAN", "program": "our DFT code", "energy_above_hull_meV_per_atom": 66, "magnetic_order": "none"}, "notes_on_the_results": {"notes": ["Within 1.5 eV of the Fermi level the density of states, per eV and atom and averaged over about 0.1 eV, is highest (0.37) at −1.15 eV. Within 1.5 eV of the Fermi level it is lowest (0.31) at +0.05 eV.", "The rest of the states lies in shells that aren't named, such as most elements' outer s, or in no orbital, as between the atoms. At the Fermi level it is so large that the named shells are a poor description. Most metals' empty p shells aren't projected on, so their neighbours' counts and shares take in part of that weight.", "The remaining notes are on the crystal's structure and ground state.", "The crystal's relaxation began in space group P2/m with 4 atoms in the primitive cell, and ended within 0.03 Å of the higher symmetry of space group Pmmm.", "Another structure of this formula, one from Alexandria in space group Pm, lies 20 meV per atom below the crystal."]}, "run_times": {"this_property": ["Our DFT code, r²SCAN single point with density of states (4 atoms, 648 k-points, 3,872-point k-mesh for the density of states): 36 s on 4 vCPUs (Intel Xeon)."]}}